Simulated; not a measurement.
{"formula": "Ca2CuZn4Si3", "space_group": "P-4m2", "property": "orbital make-up of the electronic states", "method": {"name": "r²SCAN, with Löwdin's projections of the states", "program": "our DFT code", "known_error": "In our tests on 61 crystals, our DFT code and VASP agreed within 0.05 eV on a centre and 1 point on a share nine times in ten, but another choice of orbitals often changes a share by 10 to 60% of itself, and typically moves a centre by 0.1 eV, or by 0.3 for an early metal's d and 0.7 for a metal's p."}, "notes": ["Our DFT code projects the states on free atoms' orbitals, made orthogonal by Löwdin's method, and our own script averages over energy, so counts and shares are approximate.", "A shell's centre is the mean energy of the middle 80% of its filled states, over all its element's atoms, and its marks are the means around their 10% and 90% points. Its count includes its share of the bonds, so a formally empty shell has one too.", "In our tests against measurement (in arXiv:1505.05245 and arXiv:2007.11150), r²SCAN put the d states of Zn and Cd 1.6 to 3.2 eV too high.", "Energies are from the Fermi level, and states are counted down to −12 eV, or −17 for Zn 3d and Si 3p. A shell may have gaps between its marks, so its centre is a mean and needn't be a level. Weight in a distant band can pull a mark far out, and the centre too.", "Densities of states are of both spins, and are converged to about 5%, except beside narrow peaks and in dips. Those at the Fermi level are averaged over about 0.1 eV, so beside a steep edge they take in its tail.", "The rest of the states lies in shells that aren't named, such as most elements' outer s, or in no orbital, as between the atoms. Most metals' empty p shells aren't projected on, so their neighbours' counts and shares take in part of that weight.", "The empty d shell of Ca is projected on for the shares, and not for the counts.", "The d shell of Ca is wide enough to take in part of the neighbours' states, so its weight at the Fermi level can be too high."], "values": {"filled_shells": {"Cu 3d": {"electrons_per_atom": 9.8, "centre_eV": -3.0, "lower_mark_eV": -3.8, "upper_mark_eV": -2.2}, "Zn 3d": {"electrons_per_atom": 9.9, "centre_eV": -7.79, "lower_mark_eV": -8.2, "upper_mark_eV": -7.4}, "Si 3p": {"electrons_per_atom": 4.1, "centre_eV": -3.03, "lower_mark_eV": -6.6, "upper_mark_eV": -0.8}}, "states_at_the_fermi_level_per_eV_per_atom": 0.24, "mean_states_per_eV_per_atom_in_ranges_from_the_fermi_level": {"−1.5 to 0 eV": 0.34, "−0.3 to 0 eV": 0.24, "0 to 0.3 eV": 0.26, "0 to 1.5 eV": 0.19}, "shares_at_the_fermi_level_percent": {"Si 3p": 37, "Ca 3d": 22, "Cu 3d": 3, "Zn 3d": 2, "the rest": 35}, "states_at_the_fermi_level_per_eV_per_atom_of_its_element": {"Ca 3d": 0.27, "Cu 3d": 0.08, "Zn 3d": 0.012, "Si 3p": 0.3}}, "structure": {"cell": {"a": 4.047, "c": 10.62}, "sites": [["Ca", "2g", 0, 0.5, 0.2481], ["Cu", "1a", 0, 0, 0], ["Zn", "1c", 0.5, 0.5, 0.5], ["Zn", "1d", 0, 0, 0.5], ["Zn", "2g", 0, 0.5, 0.8662], ["Si", "1b", 0.5, 0.5, 0], ["Si", "2g", 0, 0.5, 0.6392]], "relaxed_in": "r²SCAN", "starting_structure": "a calculated one from the Alexandria database"}, "ground_state": {"method": "r²SCAN", "program": "our DFT code", "energy_above_hull_meV_per_atom": 61, "magnetic_order": "none"}, "notes_on_the_results": {"notes": ["Within 1.5 eV of the Fermi level the density of states, per eV and atom and averaged over about 0.1 eV, is highest (0.41) at −0.60 eV. Within 1.5 eV of the Fermi level it is lowest (0.10) at +0.95 eV."]}, "run_times": {"this_property": ["Our DFT code, r²SCAN single point with density of states, 2 runs (10 atoms, 324 k-points, 1,792-point k-mesh for the density of states): 26 to 27 s each on 16 vCPUs (AMD EPYC).", "Of these, the runs added for the analysis of the shells (methods run: r²SCAN) used 7.2 vCPU-minutes.", "Of these, the runs added for the analysis of the Fermi level (methods run: r²SCAN) used 6.9 vCPU-minutes.", "A calculation may also rest on runs that weren't added for it."]}}